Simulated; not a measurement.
{"formula": "Ca2Pt3In5", "space_group": "Cmc2_1", "property": "plasma frequency and Fermi velocity", "method": {"name": "r²SCAN", "program": "The DFT code and BoltzTraP2 26.3.1", "known_error": "In our tests on 28 metals, its plasma frequencies missed the measured ones by 13% in the median and were mostly too high, most of all in the magnets Fe and FeSn, at 1.7 and 2.6 times the measured."}, "notes": ["BoltzTraP2 interpolated the bands from 1573 irreducible k-points. The sums over the Fermi surface are at 300 K, without spin–orbit coupling. The plasma frequency is Drude's, unscreened. All electrons are taken to have one mean free path λ, which isn't calculated. Correlations that make electrons heavier are left out."], "structure": {"cell": {"a": 4.508, "b": 26.514, "c": 7.331}, "sites": [["Ca", "4a", 0, 0.023, 0], ["Ca", "4a", 0, 0.3246, 0.0818], ["Pt", "4a", 0, 0.1094, 0.7586], ["Pt", "4a", 0, 0.272, 0.5901], ["Pt", "4a", 0, 0.4531, 0.7861], ["In", "4a", 0, 0.0987, 0.3765], ["In", "4a", 0, 0.2067, 0.8828], ["In", "4a", 0, 0.2085, 0.2917], ["In", "4a", 0, 0.3757, 0.5231], ["In", "4a", 0, 0.4482, 0.1705]], "relaxed_in": "r²SCAN", "starting_structure": "a calculated one from the Alexandria database"}, "values": {"plasma_frequency_eV": 3.54, "rms_fermi_velocity_1e5_m_per_s": 4.74, "resistivity_times_mean_free_path_1e-16_ohm_m2": 20.2, "lowest_plasma_frequency_eV": 2.4, "highest_plasma_frequency_eV": 4.6, "resistivity_times_mean_free_path_along_best_axis_1e-16_ohm_m2": 12.5, "resistivity_times_mean_free_path_along_worst_axis_1e-16_ohm_m2": 43.6}, "ground_state": {"method": "r²SCAN", "program": "dft", "energy_above_hull_meV_per_atom": 21, "magnetic_order": "none"}, "notes_on_the_results": {"notes": ["The plasma frequency is 4.60 eV along a, 3.25 along c and 2.40 along b, with a root mean square of 3.54. On their own k-mesh, these sums have 0.47 states per eV and atom at the Fermi level.", "The resistivity times λ is 12.5 × 10⁻¹⁶ Ω m² along a, 21.8 along c and 43.6 along b, with a harmonic mean of 20.2."]}, "run_times": {"this_property": ["r²SCAN single point with band energies, 10 runs (20 atoms, 120 k-points): from 26 s (bands at 43 k-points) to 2.8 min (bands at 787 k-points) on 16 vCPUs, summing to 20 min.", "BoltzTraP2, band interpolation and Boltzmann transport, 5 runs (20 atoms, 14 bands): from 2 s (43 irreducible k-points) to 14 s (1,573 irreducible k-points) on 4 vCPUs (Intel Xeon), summing to 28 s.", "Together these used 5.3 vCPU-hours."]}}